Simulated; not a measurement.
{"formula": "Cs2PdI6", "space_group": "I4/mmm", "property": "lattice thermal conductivity", "of": {"temperature_K": 300}, "method": {"name": "harmonic phonons by finite displacements in r²SCAN+rVV10", "program": "Our DFT code for the forces and phonopy 4.13 for the interpolation, with our own scripts for the force constants and sums", "known_error": "In our tests of r²SCAN, 11 of 136 crystals with a measured structure had an imaginary mode, and in 7 crystals whose lowest mode was at 20i to 73i cm⁻¹, VASP's lay within 9 cm⁻¹ of it."}, "notes": ["Wavevectors q are in the reciprocal axes of the conventional cell.", "The values leave out spin–orbit coupling.", "The remaining notes are on the crystal's structure and ground state.", "A real form can lie above another if it is made at high pressure or temperature. DFT can also misrank two forms, as r²SCAN puts rutile above anatase, and hcp Co above bcc.", "With spin–orbit coupling a gap in r²SCAN+rVV10 is usually too narrow, so it needn't be nearer the real one than the gap without."], "caution": "The crystal's structure or ground state is in some doubt; see the notes after the results.", "structure": {"cell": {"a": 8.949, "c": 9.039}, "sites": [["Cs", "4d", 0, 0.5, 0.25], ["Pd", "2a", 0, 0, 0], ["I", "4e", 0, 0, 0.3397], ["I", "8h", 0.2094, 0.2094, 0]], "relaxed_in": "r²SCAN+rVV10", "starting_structure": "a measured one from the Crystallography Open Database"}, "values": {"conductivity_W_per_m_K": null}, "ground_state": {"method": "r²SCAN+rVV10", "program": "our DFT code", "energy_above_hull_meV_per_atom": 16, "magnetic_order": "none"}, "notes_on_the_results": {"notes": ["No conductivity was calculated, since the Boltzmann equation needs every phonon to be real.", "There are imaginary modes at 1 of the 4 wavevectors that were calculated. The lowest calculated mode is 16i cm⁻¹ at the zone-boundary point q = (0, 0, 1). It has 86% of its kinetic energy on I and 14% on Pd, and moves the atoms mostly along c. I moves furthest. So the crystal would probably distort at 0 K, unless zero-point motion prevents it. Heat can make such a structure stable, which harmonic phonons can't show.", "The remaining notes are on the crystal's structure and ground state.", "The crystal lies 16 meV per atom above another structure of this formula, a measured one (COD 4300059) in space group Fm-3m.", "In r²SCAN+rVV10, a gap as narrow as this crystal's is often half the real one, or less."]}, "run_times": {"this_property": ["Our DFT code, r²SCAN+rVV10 single point (9 atoms, 6×6×6 k-mesh): 40 s on 4 vCPUs (Intel Xeon).", "Our DFT code, r²SCAN+rVV10 single point, 25 runs: from 20 s (9 atoms, 6×6×6 k-mesh) to 2.4 min (18 atoms, 108 k-points) on 16 vCPUs, summing to 26 min.", "Our DFT code, r²SCAN DFPT permittivity and Born charges with their ground state (9 atoms, 5×5×5 k-mesh, 7×7×7 k-mesh for the density and further k-points of its own for the field's response): 2.0 min on 16 vCPUs (Intel Xeon).", "phonopy, phonon spectrum and thermal properties from given force constants (9 atoms): 3 s on 4 vCPUs (Intel Xeon).", "phonopy, phonon density of states from given force constants (9 atoms): 2 s on 4 vCPUs (Intel Xeon).", "Together these used 7.5 vCPU-hours."]}}